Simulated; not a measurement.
{"formula": "TmNbO4", "space_group": "C2/c", "property": "Bader charges", "method": {"name": "r²SCAN, with Bader's analysis of the density", "program": "our DFT code", "known_error": "In our tests on ten compounds of lanthanides with 4f in the core, our DFT code's charge on the lanthanide was 0.03 to 0.08 e higher than VASP's, and no other element's differed by more."}, "notes": ["Sites are numbered by element in the order of the structure's list, and are given only where an element's atoms differ by 0.05 e or more.", "A Bader charge is not an oxidation state: in a salt it's usually smaller, and in an alloy it also counts how the atoms share the space.", "Our own script averages the atoms' charges, and gives any maximum of the density on a bond between two like atoms of a non-metal or metalloid to those atoms.", "The remaining notes are on the crystal's structure and ground state.", "Tm is calculated as trivalent, with its 4f electrons held in the core, so their moment and levels are left out. Its PAW file is pslibrary's, regenerated with an added f projector that was set by agreement with VASP.", "Tm's empty 4f level may really lie below the conduction band, and narrow the gap.", "The gap in r²SCAN is usually too narrow, unless a real 4f level lies inside it."], "values": {"mean_charges_e": {"Tm": 2.28, "Nb": 2.81, "O": -1.27}, "charges_of_unlike_sites_e": {"O1": -1.25, "O2": -1.3}, "mean_basin_volumes_Å3": {"Tm": 11.6, "Nb": 9.5, "O": 12.5}}, "structure": {"cell": {"a": 7.015, "b": 10.822, "c": 5.054, "beta": 132.14}, "sites": [["Tm", "4e", 0, 0.1281, 0.25], ["Nb", "4e", 0, 0.6097, 0.25], ["O", "8f", 0.1649, 0.2879, 0.663], ["O", "8f", 0.2499, 0.0322, 0.7934]], "relaxed_in": "r²SCAN", "starting_structure": "a calculated one from the Materials Project"}, "ground_state": {"method": "r²SCAN", "program": "our DFT code", "energy_above_hull_meV_per_atom": 0, "magnetic_order_without_4f_moments": "none"}, "run_times": {"this_property": ["Our DFT code, r²SCAN single point with Bader charges (12 atoms, 288 k-points): 25 s on 4 vCPUs (AMD EPYC)."]}}